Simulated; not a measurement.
{"series": "On bare amorphous HfO₂, one Hf atom takes one acnac after another", "what_changes": "their number", "about": "These values are gathered from the members' own records, and the series may have further members that aren't given here. A pair of members is compared in the methods that have both. The methods disagree on it if two put it in opposite orders, each by more than any stated margin, and it's otherwise too close to tell if one is within that margin. Signs are counted likewise. A percentage is null where the mean size is within the margin. Agreement between methods doesn't show that they're right.", "quantities": [{"quantity": "the energy to take up the last ligand from its acid, in eV", "methods_and_checks": ["A model of a step in thermal atomic layer etching. Materials and reagents are varied systematically, so this pair needn't be a known or workable etch. Each value is the energy of its equation's right side less the left, so a large positive one is a very unfavourable step. What isn't in square brackets is a gas. Each gas is the one written molecule, though some would condense or form dimers, as those of Al and Ga do strongly. Plane-wave PAW DFT, with no zero-point terms. Learned potentials proposed the structures, r²SCAN+rVV10 converged them, and any other method is a single point on those. RPBE has no dispersion term, so can put a state that dispersion binds, as it does a large adsorbed molecule, far too high. This sort missed our check against whether acetylacetone etches oxide powders continuously, a little or not at all, which tests only an order. Over 9 cases, the energy of an atom's whole removal from one flat face in r²SCAN+rVV10 put 7 of 20 like pairs (35%) in the measured order, where the mark was 75% and chance gives 50%. So these energies alone don't tell which oxides an acid etches. No other acid was tested. Split afterwards, 4 of 6 pairs of one valence were right, but only 3 of the other 14. The likely reason is that these energies lack the entropy of the gas that is used up, and so favour a metal that takes more ligands. With two or more ligands on the atom, one search alone can miss a far lower form. "], "members": [{"member": "1", "note": "[surface] + Hacnac → [Hf with 1 acnac, 1 H]. acnac is 4-iminopent-2-en-2-olate. Its own record lists a doubt.", "r²SCAN+rVV10": -3.05, "HSE06-D3(BJ)": -3.12, "rev-vdW-DF2": -2.63, "RPBE": -1.23, "ωB97M-V": -3.18}, {"member": "2", "note": "[Hf with 1 acnac, 1 H] + Hacnac → [Hf with 2 acnac, 2 H]. acnac is 4-iminopent-2-en-2-olate. By a learned potential, the surface with 2 acnac on its Hf atom and 2 H on its O atoms is metastable by about 0.6 eV. Its own record lists a doubt.", "r²SCAN+rVV10": -1.46, "HSE06-D3(BJ)": -1.5, "rev-vdW-DF2": -1.05, "RPBE": 0.8, "ωB97M-V": -1.67}, {"member": "3", "note": "[Hf with 2 acnac, 2 H] + Hacnac → [Hf with 3 acnac, 3 H]. With 3 acnac, the Hf atom has moved 2.9 Å from its site, and is already partly removed. acnac is 4-iminopent-2-en-2-olate. By a learned potential, the surface with 2 acnac on its Hf atom and 2 H on its O atoms is metastable by about 0.6 eV. Its own record lists a doubt.", "r²SCAN+rVV10": -1.09, "HSE06-D3(BJ)": -1.02, "rev-vdW-DF2": -1.0, "RPBE": -0.26, "ωB97M-V": -0.96}], "agreement": {"margin": 0.03, "all methods but RPBE": {"on_each_member's_sign": {"agree": 3, "disagree": 0}, "on_each_pair's_order": {"agree": 3, "disagree": 0}}, "all methods": {"on_each_member's_sign": {"agree": 2, "disagree": 1}, "on_each_pair's_order": {"agree": 2, "disagree": 1}}, "HSE06-D3(BJ) against r²SCAN+rVV10": {"on_each_member's_sign": {"agree": 3, "disagree": 0}, "on_each_pair's_order": {"agree": 3, "disagree": 0}, "mean_difference": -0.0133, "mean_absolute_difference_as_percent_of_the_mean_size": 3.2, "mean_absolute_difference_in_changes_between_members_as_percent_of_their_mean_size": 7.1}, "rev-vdW-DF2 against r²SCAN+rVV10": {"on_each_member's_sign": {"agree": 3, "disagree": 0}, "on_each_pair's_order": {"agree": 3, "disagree": 0}, "mean_difference": 0.307, "mean_absolute_difference_as_percent_of_the_mean_size": 16.4, "mean_absolute_difference_in_changes_between_members_as_percent_of_their_mean_size": 16.8}, "ωB97M-V against r²SCAN+rVV10": {"on_each_member's_sign": {"agree": 3, "disagree": 0}, "on_each_pair's_order": {"agree": 3, "disagree": 0}, "mean_difference": -0.07, "mean_absolute_difference_as_percent_of_the_mean_size": 8.4, "mean_absolute_difference_in_changes_between_members_as_percent_of_their_mean_size": 17.3}, "RPBE against r²SCAN+rVV10": {"on_each_member's_sign": {"agree": 2, "disagree": 1}, "on_each_pair's_order": {"agree": 2, "disagree": 1}, "mean_difference": 1.64, "mean_absolute_difference_as_percent_of_the_mean_size": 87.7, "mean_absolute_difference_in_changes_between_members_as_percent_of_their_mean_size": 73.0}}}]}